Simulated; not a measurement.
{"material": "amorphous HfAl₂O₅", "defect": "Rh in place of Al", "method": "These results are calculated by density functional theory, in the hybrid HSE06 unless a key names another functional. The film is modelled by 6 periodic cells, with no surface, which were chosen from 8 for a low energy and a wide gap. First the learned potential PET-MAD-S 1.6 quenched them from the melt at about 70 K/ps, with springs to keep hot anions from pairing. r²SCAN then aged each by keeping whichever of over 100 local disturbances lowered it, and r²SCAN+rVV10 relaxed it to zero stress. Plain r²SCAN then relaxed its atoms once more. Each site is a random Al atom of a cell. The film only relaxes about the defect, and isn't melted or annealed with it, so an impurity that was there during growth may be bonded otherwise. Our plane-wave PAW DFT code relaxed each charge at fixed volume and spin, first in r²SCAN (500 eV) from distorted starts and from the neighbouring charges' structures, and then in HSE06 (450 eV) from the best of those, at the k-point (¼, ¼, ¼), with Γ too for the band edges. Spin–orbit coupling and zero-point motion are left out. Charged cells have Kumagai and Oba's correction, and vertical levels that of Gake et al., both in our own code, with the film's dielectric constants from perturbation theory in r²SCAN, at Γ in one to three of its cells.", "known_error": "In our tests, mostly on vacancies, H and main-group guests in oxides and nitrides, a site's thermodynamic level in HSE06 moved by 0.05 eV in VASP at the same structures (root mean square), by 0.2 in a cell four times as large, and by 0.2 with 60% more starts, which moved a mean of six sites by 0.1. Most hardly moved, and a few by 1 eV or more. Those starts moved HSE06's vertical levels by 0.4 eV, and formation energies in both HSE06 and r²SCAN by 0.2, apart from two sites in Si₃N₄. Where we compared them, HSE06's gaps of such cells lay from about 1.5 eV under measured ones (SiO₂ and AlN) to about 1 over (Nb₂O₅), so whether a level near an edge is in a real film's gap isn't settled.", "check_against_measurements": "In HSE06, eleven vertical levels in amorphous oxides were 0.9 eV from measured absorption, photoemission and detrapping energies (root mean square), which misses our bar of 0.6, though an absorption also has the attraction that these leave out. The error in a change was 1.2 eV, against 2.1 for predicting none. HSE06's thermodynamic levels in two silicate glasses failed against redox potentials in melts: under 80% of pairs were in order, and changes were worse than predicting none. A melt compensates each charge and these cells don't, and the errors follow the defect's charge, by about 1 eV for each unit.", "definitions": "A level is the Fermi level at which two relaxed charges are equal in energy, whatever barrier lies between them. A vertical level keeps the atoms of its first charge, and has no attraction between electron and hole. Each method's edges are its own highest filled and lowest empty levels of the same cell with nothing added. They can be tail states, and they and the film's own traps can lie on the miscoordinated atoms that a fast quench leaves. U is the level at which a charge gains an electron less that at which it loses one. It is given only at sites where every carrier is on or beside the defect, and the spin on the Rh changes in both steps with no bond between anions made or broken, so its mean needn't be the difference of the mean levels. A carrier counts as spread if under about half of it lies in a sphere of 15 atoms' volume. So small a cell can't hold a shallow, hydrogen-like state. A state with no unpaired electron is spin-restricted. Each method has its own state of each charge, which is the lowest that it found, except that one with a spread carrier has to be 0.7 eV lower to count, and one with a carrier trapped elsewhere 0.5 eV. Charges that weren't tried can be lower, as the film itself can trap further carriers. A bond is any contact within 0.45 Å of the covalent radii's sum that no third atom bridges at over 80°. Formation energies have the Fermi level at the method's own valence edge, and exchange atoms with fcc Rh and fcc Al. They leave out what the glass itself gained, where undoing the defect shows a gain. If the Rh held all the change, its formal valence would be the charge plus 3. An atom's spin or share is that in its Voronoi cell.", "charges_tried": ["+1", "0", "−1", "−2"], "site": "6 of 6", "place_angstrom": [5.78, 8.23, 9.68], "bonds_of_the_Al_that_was_there_in_r2scan": "O at 1.80, O at 1.81, O at 1.81, O at 1.84, O at 2.05 Å", "the_host_cells_atoms_by_number_of_bonds_in_r2scan": {"Al": {"4": 12, "5": 16}, "Hf": {"5": 1, "6": 6, "7": 6, "8": 1}, "O": {"2": 1, "3": 59, "4": 10}}, "structure_before_relaxing_made_from_the_r2scan_host": {"lattice_angstrom": [[10.791, 0.1, -0.042], [0.098, 10.955, 0.252], [-0.041, 0.252, 10.757]], "positions_angstrom": {"Al1": [6.26, 1.24, 0.0], "Al2": [2.2, 8.17, 2.0], "Al3": [8.25, 2.68, 8.55], "Al4": [1.73, 4.39, 8.65], "Al5": [5.03, 7.85, 1.93], "Al6": [6.22, 3.87, 6.17], "Al7": [8.32, 8.06, 10.44], "Al8": [5.21, 2.36, 2.54], "Al9": [2.79, 6.66, 9.93], "Al10": [5.79, 10.55, 2.61], "Al11": [7.37, 8.32, 4.0], "Al12": [9.44, 3.88, 0.47], "Al13": [7.8, 1.38, 5.52], "Al14": [8.97, 5.98, 2.09], "Al15": [10.79, 7.15, 8.44], "Al16": [3.87, 10.4, 11.01], "Al17": [1.21, 5.73, 1.28], "Al18": [8.58, 11.52, 2.58], "Al19": [8.44, 5.61, 4.8], "Al20": [10.71, 4.69, 6.47], "Al21": [3.26, 4.06, 3.18], "Al22": [4.01, 8.1, 4.74], "Al23": [6.09, 8.08, 6.47], "Al24": [4.8, 5.66, 8.22], "Al25": [1.66, 9.48, 9.8], "Al26": [0.92, 7.46, 5.62], "Al27": [5.47, 5.59, 3.84], "Hf28": [10.23, 8.89, 2.64], "Hf29": [9.37, 9.44, 5.95], "Hf30": [7.17, 10.64, 8.34], "Hf31": [10.33, 0.57, 7.71], "Hf32": [10.05, 2.88, 3.55], "Hf33": [2.32, 0.38, 2.7], "Hf34": [3.43, 1.25, 8.37], "Hf35": [2.83, 5.14, 5.9], "Hf36": [5.97, 4.76, 0.58], "Hf37": [10.67, 1.09, 0.13], "Hf38": [4.91, 0.54, 5.57], "Hf39": [1.71, 1.91, 5.59], "Hf40": [2.41, 3.09, 0.57], "Hf41": [7.77, 5.65, 8.47], "O42": [0.86, 5.72, 5.5], "O43": [2.72, 6.77, 0.94], "O44": [7.21, 1.45, 9.35], "O45": [5.57, 7.2, 4.8], "O46": [9.09, 5.53, 6.43], "O47": [10.81, 8.14, 6.98], "O48": [5.6, 0.9, 3.52], "O49": [2.68, 7.49, 5.71], "O50": [5.9, 4.79, 9.34], "O51": [7.29, 10.73, 6.12], "O52": [8.58, 4.13, 9.64], "O53": [1.34, 9.62, 2.91], "O54": [8.56, 1.6, 7.09], "O55": [5.67, 6.25, 2.12], "O56": [6.11, 2.66, 1.03], "O57": [10.48, 11.08, 5.95], "O58": [9.45, 4.78, 3.56], "O59": [13.15, 9.38, 0.61], "O60": [-0.23, 8.3, 4.61], "O61": [5.24, 0.49, 7.6], "O62": [3.12, 10.33, 9.27], "O63": [6.23, 6.52, 7.42], "O64": [3.43, 2.3, 2.33], "O65": [1.74, 5.21, 10.32], "O66": [4.63, 0.95, 10.21], "O67": [6.18, 8.89, 2.85], "O68": [10.48, 3.11, 5.49], "O69": [4.88, 9.38, 5.66], "O70": [2.99, 0.43, 4.6], "O71": [7.94, 4.74, 1.31], "O72": [0.72, 7.22, 2.28], "O73": [6.04, 8.93, 8.05], "O74": [3.65, 8.19, 3.02], "O75": [0.9, 1.64, 3.52], "O76": [6.84, 4.92, 4.86], "O77": [8.54, 1.55, 3.9], "O78": [2.66, 2.94, 9.29], "O79": [6.27, 2.23, 5.59], "O80": [9.27, 2.2, 1.54], "O81": [0.21, 5.32, 8.19], "O82": [8.55, 9.76, 3.69], "O83": [9.18, 7.19, 9.13], "O84": [7.08, 11.22, 1.61], "O85": [5.12, 3.91, 3.25], "O86": [10.29, 5.37, 1.04], "O87": [3.62, 1.88, 6.47], "O88": [7.38, 3.86, 7.48], "O89": [9.89, 10.69, 1.68], "O90": [5.02, 8.71, 0.38], "O91": [1.57, 3.71, 6.96], "O92": [3.66, 5.63, 4.08], "O93": [1.4, 7.78, 9.37], "O94": [8.26, 6.88, 3.54], "O95": [2.59, 3.49, 4.71], "O96": [9.1, 9.95, 7.92], "O97": [0.3, 10.55, 9.79], "O98": [7.71, 8.2, 5.74], "O99": [4.42, 7.06, 9.39], "O100": [9.05, 7.74, 1.29], "O101": [0.27, 3.23, 10.95], "O102": [1.8, 1.01, 0.75], "O103": [1.81, 4.34, 2.19], "O104": [6.94, 6.92, 10.24], "O105": [2.96, 5.63, 8.12], "O106": [7.37, 9.47, 10.03], "O107": [9.83, 1.94, 9.12], "O108": [1.49, 0.99, 7.46], "O109": [4.17, 10.64, 2.01], "O110": [4.07, 4.28, 0.65], "O111": [4.7, 4.6, 6.67], "Rh112": [5.78, 8.23, 9.68]}}, "gap_in_hse06_ev": 5.51, "gap_in_r2scan_ev": 4.44, "levels": [{"charges": "+1/0", "above_valence_edge_in_hse06_ev": 1.65, "below_conduction_edge_in_hse06_ev": 3.86, "above_valence_edge_in_r2scan_ev": 1.06}, {"charges": "0/−1", "above_valence_edge_in_hse06_ev": 2.73, "below_conduction_edge_in_hse06_ev": 2.78, "above_valence_edge_in_r2scan_ev": 2.02}, {"charges": "−1/−2", "above_valence_edge_in_hse06_ev": 3.9, "below_conduction_edge_in_hse06_ev": 1.61, "above_valence_edge_in_r2scan_ev": 3.05}], "vertical_levels": [{"from_charge": "+1", "to_charge": "0", "above_valence_edge_in_hse06_ev": 3.0, "below_conduction_edge_in_hse06_ev": 2.51}, {"from_charge": "0", "to_charge": "+1", "above_valence_edge_in_hse06_ev": 0.48, "below_conduction_edge_in_hse06_ev": 5.03}, {"from_charge": "0", "to_charge": "−1", "above_valence_edge_in_hse06_ev": 4.4, "below_conduction_edge_in_hse06_ev": 1.11}, {"from_charge": "−1", "to_charge": "0", "above_valence_edge_in_hse06_ev": 1.42, "below_conduction_edge_in_hse06_ev": 4.09}, {"from_charge": "−1", "to_charge": "−2", "above_valence_edge_in_hse06_ev": 5.41, "below_conduction_edge_in_hse06_ev": 0.09}, {"from_charge": "−2", "to_charge": "−1", "above_valence_edge_in_hse06_ev": 2.41, "below_conduction_edge_in_hse06_ev": 3.1}], "u_by_charge_in_hse06_ev": {"0": 1.08, "−1": 1.17}, "states_in_hse06": [{"charge": "+1", "unpaired_electrons": 1, "carriers": "on or beside the defect", "lowest_of_the_charges_tried_at_fermi_levels": "below 1.65 eV", "formation_energy_in_r2scan_ev": 6.44, "correction_included_in_hse06_ev": 0.3, "bonds_of_the_added_Rh": "O at 1.90, O at 1.91, O at 1.98, O at 2.02, O at 2.05, O at 2.13 Å", "atoms_with_most_spin": [{"atom": "Rh112", "spin": 0.58}, {"atom": "O73", "spin": 0.23, "from_the_added_atom_angstrom": 1.9, "bonds": "Al at 1.83, Rh at 1.91, Hf at 2.10 Å"}], "other_minima": [{"uncorrected_energy_over_this_in_hse06_ev": 0.08, "unpaired_electrons": 1}, {"uncorrected_energy_over_this_in_hse06_ev": 0.75, "unpaired_electrons": 3}], "unpaired_electrons_tried_in_either_method": [1, 3, 5], "starts": {"HSE06": 3, "r²SCAN": 11}, "largest_force_ev_per_angstrom": 0.044, "relaxed_positions_of_atoms_that_moved_over_0.15_angstrom": {"Al11": [7.5, 8.39, 3.93], "Al23": [6.02, 8.18, 6.38], "O45": [5.42, 7.13, 4.98], "O61": [5.28, 0.66, 7.57], "O63": [6.22, 6.84, 7.75], "O73": [5.84, 9.2, 7.89], "O104": [6.96, 6.84, 10.49], "O106": [7.42, 9.34, 9.82], "Rh112": [5.85, 8.09, 9.44]}}, {"charge": "0", "unpaired_electrons": 0, "carriers": "on or beside the defect", "lowest_of_the_charges_tried_at_fermi_levels": "above 1.65 eV and below 2.73 eV", "formation_energy_in_r2scan_ev": 7.5, "bonds_of_the_added_Rh": "O at 1.97, O at 1.97, O at 1.99, O at 1.99, O at 2.07 Å", "other_minima": [{"uncorrected_energy_over_this_in_hse06_ev": 0.16, "unpaired_electrons": 2}, {"uncorrected_energy_over_this_in_hse06_ev": 0.22, "unpaired_electrons": 0}], "unpaired_electrons_tried_in_either_method": [0, 2, 4], "starts": {"HSE06": 3, "r²SCAN": 14}, "largest_force_ev_per_angstrom": 0.038, "relaxed_positions_of_atoms_that_moved_over_0.15_angstrom": {"Al5": [5.06, 7.79, 2.08], "Al11": [7.56, 8.4, 3.86], "Al23": [6.16, 8.0, 6.34], "O45": [5.43, 7.1, 4.9], "O73": [6.48, 8.88, 7.82], "O90": [4.93, 8.66, 0.6], "O98": [7.77, 8.14, 5.58], "O99": [4.32, 7.17, 9.21], "O104": [6.85, 7.07, 10.33], "O106": [7.42, 9.63, 10.03], "Rh112": [5.73, 8.51, 9.6]}}, {"charge": "−1", "unpaired_electrons": 1, "carriers": "on or beside the defect", "lowest_of_the_charges_tried_at_fermi_levels": "above 2.73 eV and below 3.90 eV", "formation_energy_in_r2scan_ev": 9.52, "correction_included_in_hse06_ev": -0.02, "bonds_of_the_added_Rh": "O at 2.00, O at 2.01, O at 2.03, O at 2.09, O at 2.38 Å", "atoms_with_most_spin": [{"atom": "Rh112", "spin": 0.82}], "other_minima": [{"uncorrected_energy_over_this_in_hse06_ev": 0.28, "unpaired_electrons": 1}, {"uncorrected_energy_over_this_in_hse06_ev": 0.75, "unpaired_electrons": 3}], "unpaired_electrons_tried_in_either_method": [1, 3], "starts": {"HSE06": 3, "r²SCAN": 15}, "largest_force_ev_per_angstrom": 0.024, "relaxed_positions_of_atoms_that_moved_over_0.15_angstrom": {"Al5": [5.05, 7.8, 2.08], "Al11": [7.56, 8.39, 3.86], "Al23": [6.17, 7.98, 6.35], "Hf41": [7.68, 5.69, 8.58], "O45": [5.41, 7.1, 4.91], "O73": [6.5, 8.89, 7.79], "O90": [4.92, 8.69, 0.63], "O98": [7.76, 8.14, 5.57], "O99": [4.27, 7.2, 9.21], "O104": [7.03, 6.75, 10.38], "O106": [7.48, 9.59, 10.06], "O110": [4.08, 4.29, 0.82], "Rh112": [5.72, 8.57, 9.6]}}, {"charge": "−2", "unpaired_electrons": 0, "carriers": "on or beside the defect", "lowest_of_the_charges_tried_at_fermi_levels": "above 3.90 eV", "formation_energy_in_r2scan_ev": 12.57, "correction_included_in_hse06_ev": 0.2, "bonds_of_the_added_Rh": "O at 2.01, O at 2.02, O at 2.08, O at 2.08 Å", "unpaired_electrons_tried_in_either_method": [0, 2, 4], "starts": {"HSE06": 1, "r²SCAN": 12}, "largest_force_ev_per_angstrom": 0.026, "relaxed_positions_of_atoms_that_moved_over_0.15_angstrom": {"Al5": [5.05, 7.78, 2.07], "Al7": [8.15, 8.18, 10.36], "Al11": [7.61, 8.33, 3.79], "Al12": [9.41, 3.82, 0.62], "Al14": [8.65, 6.16, 1.58], "Al19": [8.51, 5.58, 4.66], "Al23": [6.22, 7.94, 6.36], "Al24": [4.8, 5.81, 8.24], "Hf36": [6.02, 4.68, 0.77], "Hf41": [7.69, 5.68, 8.74], "O45": [5.39, 7.07, 4.98], "O46": [9.15, 5.5, 6.28], "O50": [5.83, 5.0, 9.5], "O52": [8.52, 4.09, 9.79], "O58": [9.61, 4.62, 3.71], "O67": [6.18, 8.85, 3.0], "O68": [10.54, 2.96, 5.59], "O71": [7.94, 4.46, 1.6], "O73": [6.58, 8.9, 7.76], "O83": [9.07, 7.28, 9.05], "O86": [10.17, 5.44, 0.95], "O88": [7.39, 3.93, 7.61], "O90": [4.99, 8.71, 0.64], "O94": [8.31, 6.8, 3.29], "O98": [7.78, 8.08, 5.5], "O99": [4.31, 7.26, 9.24], "O100": [9.08, 7.96, 1.15], "O104": [7.45, 6.54, 10.81], "O106": [7.51, 9.78, 10.06], "O110": [4.06, 4.27, 0.82], "Rh112": [5.8, 8.67, 9.6]}}]}